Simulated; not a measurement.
{"formula": "GeTa2O6", "space_group": "Cc", "property": "point defect", "of": {"defect": "Ga on Ge's site"}, "method": {"name": "r²SCAN supercell at one k-point, searched from several starting structures in PBEsol, corrected for its size, and set against HSE06's band edges", "program": "VASP 6.6.1, with our DFT code for the band edges and the permittivity, and pydefect 0.10.1 for the correction"}, "notes": ["Charges from +1 to −1 were calculated, in a supercell of 72 atoms whose images lie 10.4 Å apart. There, at one mean-value k-point, away from Γ, VASP relaxed eight defect structures with PBEsol, and then, with r²SCAN, the best at each charge that the defect held. A relaxation stops, often at its first step in the second functional, once it is predicted to gain under 4 meV more in the first or 8 meV in the second, and that gain is counted. One that runs out of steps may have up to 50 meV left. The size correction (after Kumagai and Oba) uses a static permittivity of 20 to 45 by axis.", "The remaining notes are on the crystal's structure and ground state.", "The gap in r²SCAN is typically 20 to 30% too narrow, by our tests."], "caution": "Some of these results are doubtful; see the notes after them.", "structure": {"cell": {"a": 16.9, "b": 4.856, "c": 5.547, "beta": 90.03}, "sites": [["Ge", "4a", 0, 0.1912, 0], ["Ta", "4a", 0.1637, 0.2474, 0.3718], ["Ta", "4a", 0.3268, 0.2544, 0.0341], ["O", "4a", 0.0618, 0.0775, 0.2991], ["O", "4a", 0.1348, 0.4578, 0.6354], ["O", "4a", 0.2103, 0.0627, 0.0495], ["O", "4a", 0.2738, 0.436, 0.3448], ["O", "4a", 0.3502, 0.044, 0.7607], ["O", "4a", 0.4235, 0.4244, 0.0804]], "relaxed_in": "r²SCAN", "starting_structure": "a guess, made by putting other elements into another crystal's structure, and relaxing or resizing it with learned potentials"}, "values": {"host_band_gap_eV": 3.3, "stable_charges": [1, 0, -1], "transition_levels": [{"charges": "+1/0", "above_valence_band_eV": 1.59, "below_conduction_band_eV": 1.71}, {"charges": "0/-1", "above_valence_band_eV": 1.73, "below_conduction_band_eV": 1.57}], "formation_energy_with_fermi_level_at_valence_band_top_eV": {"+1": -0.03, "0": 1.56, "-1": 3.29}, "formation_energy_with_fermi_level_in_mid_gap_eV": 1.56, "growth_for_these_energies": {"favours_the_defect": "most", "chemical_potentials_from_elements_at_0_K_eV": {"Ga": -1.22, "Ge": 0.0}, "in_equilibrium_with": ["the phases into which the crystal would decompose, in its place", "elemental Ge", "solid GeO₂ from the Materials Project", "solid Ta₂O₅ (structure by analogy)", "solid GaTaO₄ (structure by analogy)"]}, "unpaired_electrons": {"+1": 0, "0": 1, "-1": 0}, "capture_of_a_carrier": {"charge_before": -1, "captures": "hole", "zero_phonon_line_eV": 1.73, "relaxation_energy_eV": 1.27, "mean_phonon_energy_meV": 42, "huang_rhys_factor": 30.1, "classical_barrier_to_nonradiative_capture_eV": 0.04, "emission_peak_if_radiative_eV": null, "emission_width_at_300_K_eV": null}}, "ground_state": {"method": "r²SCAN", "program": "our DFT code", "energy_above_hull_meV_per_atom": 18, "magnetic_order": "none"}, "notes_on_the_results": {"notes": ["Aligned by the mean electrostatic potential, HSE06's valence-band top lies 0.33 eV below r²SCAN's, and its conduction-band bottom 0.34 eV above r²SCAN's, whose gap is 2.63 eV with the supercell's settings. These values leave out spin–orbit coupling, which narrows the ground state's gap by 0.05 eV. Unless it is said below, a deep level stays put while those edges move, so its depth changes by that edge's shift.", "At a charge of −1, it has 4 O at 2.17 to 2.50 Å, where Ge had 3 O at 1.88 to 2.04 Å, and lies 0.4 Å off the site. At a charge of 0, with one unpaired electron and 59% of the atoms' spin on one Ga, it has 4 O at 1.90 to 2.27 Å, where Ge had 3 O at 1.88 to 2.04 Å, and lies 0.3 Å off the site. At a charge of +1, it has 4 O at 1.78 to 2.12 Å, where Ge had 3 O at 1.88 to 2.04 Å, and lies 0.6 Å off the site.", "These energies put the crystal 18 meV per atom above its competing phases of other formulas, which is within the functional's error, so it is taken as level with them, which narrows the chemical potentials' range or fixes them.", "At a charge of −1 the defect can capture a hole from the valence-band top, which frees 1.73 eV. The atoms then move, by 4.0 amu^½ Å in mass-weighted distance, and give 1.27 eV to phonons, so the emission peaks at 0.46 eV. Of that relaxation, 0.31 eV is the correction for the cell's size, mostly for the ions' polarisation beyond it. The motion and its forces are only those within the cell. By the forces that set off that motion, the phonons' mean energy is 42 meV, and so the Huang–Rhys factor is 30. That makes the band 0.55 eV wide at half its height in the cold, and 0.67 eV at 300 K. The two states' parabolas cross 0.04 eV up, which is the classical barrier to capture without light. Any error in HSE06's gap passes into these energies. Stiff modes rule the phonons' mean energy, so the Huang–Rhys factor is a lower bound. By these energies so much of what the capture frees goes to phonons that it would hardly give light, so its peak and width are only for information. The hole is taken from its band's edge, though by this method it first traps itself in this crystal, by 0.78 eV, which would lower the zero-phonon line by as much. In our tests in GaN, this method's emission peaks were 0.15 to 0.9 eV too low.", "O₂ is taken as no richer than at 1000 K and 1 bar, and all else is at 0 K. With the Fermi level less than 0.03 eV above the valence-band top, or less than 0.01 eV below the conduction-band bottom, its energy is below zero, so it would form until it had pushed the Fermi level back.", "The charge 0 is stable by only 0.07 eV, which is within this method's error, so it may not be stable at all. Only the nearest neighbours are listed, so longer bonds may be left out. In such a compound of Ta, HSE06's gap may be too wide as well as too narrow, and the levels' depths err with it. The edges' error also passes into the formation energies of charged states, and of those with a shallow or localised carrier."], "on_the_method": {"known_error": "Twenty donors' levels were 0.15 eV from measured ones on average, but the seven deeper than 0.1 eV were 0.4 off and the worst 1.4; formation energies were 0.5 eV off for Schottky and Frenkel pairs, nearly all in halides, and a like calculation of neutral oxygen vacancies was 0.8 eV off."}}, "run_times": {"this_property": ["Our DFT code, r²SCAN single point (18 atoms, 36 k-points): 17 s on 4 vCPUs (Intel Xeon).", "Our DFT code, HSE06 single point with band energies (18 atoms, 36 k-points, bands at 3 k-points): 93 s on 16 vCPUs (Intel Xeon).", "Our DFT code, r²SCAN single point with band energies (18 atoms, 100 k-points, bands at 4 k-points): 64 s on 4 vCPUs (Intel Xeon).", "Our DFT code, r²SCAN DFPT Γ-point phonons, permittivity and Born charges with their ground state (18 atoms, 72 k-points, further k-points of its own for the field's response): 71 s on 16 vCPUs (AMD EPYC).", "pydefect, finite-size charge corrections, 8 runs: 2 to 3 s each on 4 vCPUs, summing to 17 s.", "Its runs, timed or not, include those on the perfect crystal, and any on an element, but not those behind its hull of competing phases."]}}